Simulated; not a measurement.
{"formula": "Nb3Ga2", "space_group": "P4/mbm", "property": "Raman spectrum", "method": {"name": "harmonic modes at Γ, from force constants by perturbation theory in r²SCAN", "program": "The DFT code, with our own scripts for the modes and their symmetries", "known_error": "In our tests on 8 metals, half of 23 measured Raman lines were met within 2.1%, but three were 13 to 15% off."}, "notes": ["The lines' areas aren't calculated.", "The k-points can move a metal's low modes far: in our tests a denser mesh raised one by half in one metal, and made a large imaginary one real in another."], "caution": "Some of these results are doubtful; see the notes after them.", "structure": {"cell": {"a": 6.904, "c": 3.511}, "sites": [["Nb", "2a", 0, 0, 0], ["Nb", "4h", 0.1758, 0.6758, 0.5], ["Ga", "4g", 0.3746, 0.8746, 0]], "relaxed_in": "r²SCAN", "starting_structure": "a measured one from the Crystallography Open Database"}, "values": {"lines_allowed_by_symmetry": 8, "strongest_line_cm-1": null, "strongest_line_percent_of_area": null, "strongest_line_efficiency_1e-9_per_cm_per_sr": null, "total_efficiency_1e-9_per_cm_per_sr": null, "lines": [{"frequency_cm-1": 107, "symmetry": "B1g", "kinetic_energy_and_motion": "Nb 89%"}, {"frequency_cm-1": 155, "symmetry": "Eg", "kinetic_energy_and_motion": "Ga 59%, Nb 41%"}, {"frequency_cm-1": 157, "symmetry": "A1g", "kinetic_energy_and_motion": "Nb 74%, Ga 26%"}, {"frequency_cm-1": 207, "symmetry": "B2g", "kinetic_energy_and_motion": "Nb 98%"}, {"frequency_cm-1": 217, "symmetry": "B1g", "kinetic_energy_and_motion": "Ga 89%"}, {"frequency_cm-1": 239, "symmetry": "Eg", "kinetic_energy_and_motion": "Nb 59%, Ga 41%"}, {"frequency_cm-1": 292, "symmetry": "B2g", "kinetic_energy_and_motion": "Ga 98%"}, {"frequency_cm-1": 314, "symmetry": "A1g", "kinetic_energy_and_motion": "Ga 74%, Nb 26%"}], "optical_modes_by_where_symmetry_allows_them": {"Raman": "2A1g + 2B1g + 2B2g + 2Eg", "infrared": "2A2u + 5Eu", "neither Raman nor infrared": "A1u + 2A2g + 2B1u"}}, "ground_state": {"method": "r²SCAN", "program": "dft", "energy_above_hull_meV_per_atom": 0, "magnetic_order": "none"}, "notes_on_the_results": {"notes": ["In r²SCAN the crystal has no gap, so any laser would be in resonance.", "A separate calculation of its harmonic spectrum, by frozen waves, found no imaginary mode at its own wavevectors."]}, "run_times": {"this_property": ["r²SCAN DFPT Γ-point phonons with their ground state (10 atoms, 504 k-points): 8.4 min on 16 vCPUs (AMD EPYC)."]}}